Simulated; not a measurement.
{"series": "Core levels after adsorption of SiCl4 on bare oxides", "what_changes": "the oxide", "about": "These values are gathered from the members' own records, and the series may have further members that aren't given here. A pair of members is compared in the methods that have both. The methods disagree on it if two put it in opposite orders, each by more than any stated margin, and it's otherwise too close to tell if one is within that margin. Signs are counted likewise. A percentage is null where the mean size is within the margin. Agreement between methods doesn't show that they're right.", "quantities": [{"quantity": "Si 2p3/2 binding energy from the clean face's vacuum level, in eV", "methods_and_checks": ["Plane-wave PAW DFT in VASP 6.6.1, as the difference of total energies with and without a core hole, corrected on a surface for the hole's periodic images. Each functional takes the same structure, which r²SCAN+rVV10 in our DFT code relaxed, mostly from a learned potential's proposal. Each element's binding energies are tied to one measured line, so the functionals' agreement on their size shows little, and it's their changes between members that test them. The runs have a frozen core, and on our test molecules r²SCAN's 2p shifts of Al, Si, P and S were on average 6 to 7% larger than all-electron PySCF's, by up to 0.6 eV, and some metals' were off by as large a share or more. A small shift whose initial- and final-state parts nearly cancel can be off by a larger one. A member with unlike atoms of an element gives the sort that its note names. Unless the quantity names an element, that atom can be of another element from one member to the next, as the one that binds comes first. Outside metals each face has its own zero, its vacuum level, so a change of binding energy between faces includes that of their potentials, and spectra wouldn't show it as it stands. Members can differ in their site and coverage, and their own records have the known errors."], "members": [{"member": "bare MgO(100)", "note": "2p3/2 of Si in SiCl4, bonded to 4 Cl, and to O of the surface; its sort is unchecked against measurements", "r²SCAN": 107.97, "HSE06": 108.05, "PBEsol": 107.73}, {"member": "bare α-Al₂O₃(0001)", "note": "2p3/2 of Si in SiCl4, bonded to 4 Cl; its sort is unchecked against measurements", "r²SCAN": 109.88, "HSE06": 110.0, "PBEsol": 109.58}, {"member": "bare monoclinic ZrO₂(-111)", "note": "2p3/2 of Si in SiCl4, bonded to 4 Cl, and to O of the surface; its sort is unchecked against measurements", "r²SCAN": 108.15, "HSE06": 108.28, "PBEsol": 107.91}, {"member": "bare monoclinic HfO₂(-111)", "note": "2p3/2 of Si in SiCl4, bonded to 4 Cl, and to O of the surface; its sort is unchecked against measurements", "r²SCAN": 108.35, "HSE06": 108.46, "PBEsol": 108.1}], "agreement": {"margin": 0.1, "all methods": {"on_each_member's_sign": {"agree": 4, "disagree": 0}, "on_each_pair's_order": {"agree": 6, "disagree": 0}}, "HSE06 against r²SCAN": {"on_each_member's_sign": {"agree": 4, "disagree": 0}, "on_each_pair's_order": {"agree": 6, "disagree": 0}, "mean_difference": 0.11, "mean_absolute_difference_as_percent_of_the_mean_size": 0.1, "mean_absolute_difference_in_changes_between_members_as_percent_of_their_mean_size": 2.7}, "PBEsol against r²SCAN": {"on_each_member's_sign": {"agree": 4, "disagree": 0}, "on_each_pair's_order": {"agree": 6, "disagree": 0}, "mean_difference": -0.258, "mean_absolute_difference_as_percent_of_the_mean_size": 0.2, "mean_absolute_difference_in_changes_between_members_as_percent_of_their_mean_size": 3.2}}}, {"quantity": "shift from free SiCl4's Si bonded to 4 Cl, in eV", "methods_and_checks": ["Plane-wave PAW DFT in VASP 6.6.1, as the difference of total energies with and without a core hole, corrected on a surface for the hole's periodic images. Each functional takes the same structure, which r²SCAN+rVV10 in our DFT code relaxed, mostly from a learned potential's proposal. Each element's binding energies are tied to one measured line, so the functionals' agreement on their size shows little, and it's their changes between members that test them. The runs have a frozen core, and on our test molecules r²SCAN's 2p shifts of Al, Si, P and S were on average 6 to 7% larger than all-electron PySCF's, by up to 0.6 eV, and some metals' were off by as large a share or more. A small shift whose initial- and final-state parts nearly cancel can be off by a larger one. A member with unlike atoms of an element gives the sort that its note names. Unless the quantity names an element, that atom can be of another element from one member to the next, as the one that binds comes first. Outside metals each face has its own zero, its vacuum level, so a change of binding energy between faces includes that of their potentials, and spectra wouldn't show it as it stands. Members can differ in their site and coverage, and their own records have the known errors."], "members": [{"member": "bare MgO(100)", "note": "2p3/2 of Si in SiCl4, bonded to 4 Cl, and to O of the surface; counted from free SiCl4's Si bonded to 4 Cl; its sort is unchecked against measurements", "r²SCAN": -2.23, "HSE06": -2.23, "PBEsol": -2.26}, {"member": "bare α-Al₂O₃(0001)", "note": "2p3/2 of Si in SiCl4, bonded to 4 Cl; counted from free SiCl4's Si bonded to 4 Cl; its sort is unchecked against measurements", "r²SCAN": -0.32, "HSE06": -0.28, "PBEsol": -0.4}, {"member": "bare monoclinic ZrO₂(-111)", "note": "2p3/2 of Si in SiCl4, bonded to 4 Cl, and to O of the surface; counted from free SiCl4's Si bonded to 4 Cl; its sort is unchecked against measurements", "r²SCAN": -2.05, "HSE06": -2.0, "PBEsol": -2.07}, {"member": "bare monoclinic HfO₂(-111)", "note": "2p3/2 of Si in SiCl4, bonded to 4 Cl, and to O of the surface; counted from free SiCl4's Si bonded to 4 Cl; its sort is unchecked against measurements", "r²SCAN": -1.85, "HSE06": -1.81, "PBEsol": -1.88}], "agreement": {"margin": 0.1, "all methods": {"on_each_member's_sign": {"agree": 4, "disagree": 0}, "on_each_pair's_order": {"agree": 6, "disagree": 0}}, "HSE06 against r²SCAN": {"on_each_member's_sign": {"agree": 4, "disagree": 0}, "on_each_pair's_order": {"agree": 6, "disagree": 0}, "mean_difference": 0.0325, "mean_absolute_difference_as_percent_of_the_mean_size": 2.0, "mean_absolute_difference_in_changes_between_members_as_percent_of_their_mean_size": 2.5}, "PBEsol against r²SCAN": {"on_each_member's_sign": {"agree": 4, "disagree": 0}, "on_each_pair's_order": {"agree": 6, "disagree": 0}, "mean_difference": -0.04, "mean_absolute_difference_as_percent_of_the_mean_size": 2.5, "mean_absolute_difference_in_changes_between_members_as_percent_of_their_mean_size": 3.0}}}, {"quantity": "Cl 2p3/2 binding energy from the clean face's vacuum level, in eV", "methods_and_checks": ["Plane-wave PAW DFT in VASP 6.6.1, as the difference of total energies with and without a core hole, corrected on a surface for the hole's periodic images. Each functional takes the same structure, which r²SCAN+rVV10 in our DFT code relaxed, mostly from a learned potential's proposal. Each element's binding energies are tied to one measured line, so the functionals' agreement on their size shows little, and it's their changes between members that test them. The runs have a frozen core, and on our test molecules r²SCAN's 2p shifts of Al, Si, P and S were on average 6 to 7% larger than all-electron PySCF's, by up to 0.6 eV, and some metals' were off by as large a share or more. A small shift whose initial- and final-state parts nearly cancel can be off by a larger one. A member with unlike atoms of an element gives the sort that its note names. Unless the quantity names an element, that atom can be of another element from one member to the next, as the one that binds comes first. Outside metals each face has its own zero, its vacuum level, so a change of binding energy between faces includes that of their potentials, and spectra wouldn't show it as it stands. Members can differ in their site and coverage, and their own records have the known errors."], "members": [{"member": "bare MgO(100)", "note": "2p3/2 of Cl in SiCl4, bonded to Si, and to Mg of the surface; its sort is unchecked against measurements", "r²SCAN": 203.88, "HSE06": 203.83, "PBEsol": 203.89}, {"member": "bare α-Al₂O₃(0001)", "note": "2p3/2 of Cl in SiCl4, bonded to Si, and to Al of the surface; its sort is unchecked against measurements", "r²SCAN": 206.79, "HSE06": 206.79, "PBEsol": 206.68}, {"member": "bare monoclinic ZrO₂(-111)", "note": "2p3/2 of Cl in SiCl4, bonded to Si, and to Zr of the surface; its sort is unchecked against measurements", "r²SCAN": 204.28, "HSE06": 204.28, "PBEsol": 204.27}, {"member": "bare monoclinic HfO₂(-111)", "note": "2p3/2 of Cl in SiCl4, bonded to Si, and to Hf of the surface; its sort is unchecked against measurements", "r²SCAN": 204.44, "HSE06": 204.43, "PBEsol": 204.43}], "agreement": {"margin": 0.1, "all methods": {"on_each_member's_sign": {"agree": 4, "disagree": 0}, "on_each_pair's_order": {"agree": 6, "disagree": 0}}, "HSE06 against r²SCAN": {"on_each_member's_sign": {"agree": 4, "disagree": 0}, "on_each_pair's_order": {"agree": 6, "disagree": 0}, "mean_difference": -0.015, "mean_absolute_difference_as_percent_of_the_mean_size": 0.0, "mean_absolute_difference_in_changes_between_members_as_percent_of_their_mean_size": 1.8}, "PBEsol against r²SCAN": {"on_each_member's_sign": {"agree": 4, "disagree": 0}, "on_each_pair's_order": {"agree": 6, "disagree": 0}, "mean_difference": -0.03, "mean_absolute_difference_as_percent_of_the_mean_size": 0.0, "mean_absolute_difference_in_changes_between_members_as_percent_of_their_mean_size": 4.0}}}, {"quantity": "shift from free SiCl4's Cl bonded to Si, in eV", "methods_and_checks": ["Plane-wave PAW DFT in VASP 6.6.1, as the difference of total energies with and without a core hole, corrected on a surface for the hole's periodic images. Each functional takes the same structure, which r²SCAN+rVV10 in our DFT code relaxed, mostly from a learned potential's proposal. Each element's binding energies are tied to one measured line, so the functionals' agreement on their size shows little, and it's their changes between members that test them. The runs have a frozen core, and on our test molecules r²SCAN's 2p shifts of Al, Si, P and S were on average 6 to 7% larger than all-electron PySCF's, by up to 0.6 eV, and some metals' were off by as large a share or more. A small shift whose initial- and final-state parts nearly cancel can be off by a larger one. A member with unlike atoms of an element gives the sort that its note names. Unless the quantity names an element, that atom can be of another element from one member to the next, as the one that binds comes first. Outside metals each face has its own zero, its vacuum level, so a change of binding energy between faces includes that of their potentials, and spectra wouldn't show it as it stands. Members can differ in their site and coverage, and their own records have the known errors."], "members": [{"member": "bare MgO(100)", "note": "2p3/2 of Cl in SiCl4, bonded to Si, and to Mg of the surface; counted from free SiCl4's Cl bonded to Si; its sort is unchecked against measurements", "r²SCAN": -2.83, "HSE06": -2.89, "PBEsol": -2.81}, {"member": "bare α-Al₂O₃(0001)", "note": "2p3/2 of Cl in SiCl4, bonded to Si, and to Al of the surface; counted from free SiCl4's Cl bonded to Si; its sort is unchecked against measurements", "r²SCAN": 0.07, "HSE06": 0.07, "PBEsol": -0.01}, {"member": "bare monoclinic ZrO₂(-111)", "note": "2p3/2 of Cl in SiCl4, bonded to Si, and to Zr of the surface; counted from free SiCl4's Cl bonded to Si; its sort is unchecked against measurements", "r²SCAN": -2.44, "HSE06": -2.43, "PBEsol": -2.42}, {"member": "bare monoclinic HfO₂(-111)", "note": "2p3/2 of Cl in SiCl4, bonded to Si, and to Hf of the surface; counted from free SiCl4's Cl bonded to Si; its sort is unchecked against measurements", "r²SCAN": -2.27, "HSE06": -2.29, "PBEsol": -2.27}], "agreement": {"margin": 0.1, "all methods": {"on_each_member's_sign": {"agree": 3, "disagree": 0, "too_close_to_tell": 1}, "on_each_pair's_order": {"agree": 6, "disagree": 0}}, "HSE06 against r²SCAN": {"on_each_member's_sign": {"agree": 3, "disagree": 0, "too_close_to_tell": 1}, "on_each_pair's_order": {"agree": 6, "disagree": 0}, "mean_difference": -0.0175, "mean_absolute_difference_as_percent_of_the_mean_size": 1.2, "mean_absolute_difference_in_changes_between_members_as_percent_of_their_mean_size": 2.6}, "PBEsol against r²SCAN": {"on_each_member's_sign": {"agree": 3, "disagree": 0, "too_close_to_tell": 1}, "on_each_pair's_order": {"agree": 6, "disagree": 0}, "mean_difference": -0.01, "mean_absolute_difference_as_percent_of_the_mean_size": 1.6, "mean_absolute_difference_in_changes_between_members_as_percent_of_their_mean_size": 3.6}}}, {"quantity": "shift from the substrate's own line, of a surface atom that the species has changed, in eV", "methods_and_checks": ["Plane-wave PAW DFT in VASP 6.6.1, as the difference of total energies with and without a core hole, corrected on a surface for the hole's periodic images. Each functional takes the same structure, which r²SCAN+rVV10 in our DFT code relaxed, mostly from a learned potential's proposal. Each element's binding energies are tied to one measured line, so the functionals' agreement on their size shows little, and it's their changes between members that test them. The runs have a frozen core, and on our test molecules r²SCAN's 2p shifts of Al, Si, P and S were on average 6 to 7% larger than all-electron PySCF's, by up to 0.6 eV, and some metals' were off by as large a share or more. A small shift whose initial- and final-state parts nearly cancel can be off by a larger one. A member with unlike atoms of an element gives the sort that its note names. Unless the quantity names an element, that atom can be of another element from one member to the next, as the one that binds comes first. Outside metals each face has its own zero, its vacuum level, so a change of binding energy between faces includes that of their potentials, and spectra wouldn't show it as it stands. Members can differ in their site and coverage, and their own records have the known errors."], "members": [{"member": "bare MgO(100)", "note": "2p3/2 of surface Mg bonded to 5 O, and to Cl of the species; its sort is unchecked against measurements", "r²SCAN": 0.88, "HSE06": 0.91, "PBEsol": 0.85}, {"member": "bare α-Al₂O₃(0001)", "note": "2p3/2 of surface Al bonded to 3 O, and to Cl of the species; its sort is unchecked against measurements", "r²SCAN": 0.12, "HSE06": 0.19, "PBEsol": 0.19}, {"member": "bare monoclinic ZrO₂(-111)", "note": "3d5/2 of surface Zr bonded to 6 O, and to Cl of the species; its sort is unchecked against measurements", "r²SCAN": 0.11, "HSE06": 0.13, "PBEsol": 0.07}, {"member": "bare monoclinic HfO₂(-111)", "note": "4f7/2 of surface Hf bonded to 6 O, and to Cl of the species; its sort is unchecked against measurements", "r²SCAN": 0.15, "HSE06": 0.17, "PBEsol": 0.12}], "agreement": {"margin": 0.1, "all methods": {"on_each_member's_sign": {"agree": 3, "disagree": 0, "too_close_to_tell": 1}, "on_each_pair's_order": {"agree": 3, "disagree": 0, "too_close_to_tell": 3}}, "HSE06 against r²SCAN": {"on_each_member's_sign": {"agree": 4, "disagree": 0}, "on_each_pair's_order": {"agree": 3, "disagree": 0, "too_close_to_tell": 3}, "mean_difference": 0.035, "mean_absolute_difference_as_percent_of_the_mean_size": 11.1, "mean_absolute_difference_in_changes_between_members_as_percent_of_their_mean_size": 6.8}, "PBEsol against r²SCAN": {"on_each_member's_sign": {"agree": 3, "disagree": 0, "too_close_to_tell": 1}, "on_each_pair's_order": {"agree": 3, "disagree": 0, "too_close_to_tell": 3}, "mean_difference": -0.0075, "mean_absolute_difference_as_percent_of_the_mean_size": 13.5, "mean_absolute_difference_in_changes_between_members_as_percent_of_their_mean_size": 14.1}}}]}